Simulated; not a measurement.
{"formula": "Mo2Fe3B2", "space_group": "Cmmm", "property": "relaxed structure and formation energy", "method": {"name": "r²SCAN", "program": "dft", "known_error": "On magnetic metals in our tests, it missed measured formation enthalpies by 0.08 eV per atom and volumes by 2% on average. Its competing phases and elements may have used any of our builds. Put on one zero, their energies agreed within 0.13 meV per atom in nine of ten, but about one magnetic run in fifty ended in another state."}, "notes": ["A learned potential took the relaxation's first steps, and DFT finished it. No distortion of lower symmetry was looked for, except any that an order of spins or orbitals brings, so the crystal may be unstable against one.", "The hull is built from a list of measured and predicted phases of these elements, in the same method. Most of those were relaxed by a learned potential and then loosely by DFT, which in a few left the potential's cell as it was.", "In our tests the cohesive energies of 22 transition metals missed by 0.4 eV per atom on average, and a compound carries its elements' errors in proportion.", "The states at the Fermi level are averaged over about 0.1 eV.", "A label such as Fe1 counts that element's sites, in the structure's order.", "The formation energy is relative to bcc Mo, ferromagnetic bcc Fe and α-rhombohedral B.", "Our list of phases has no other structure of this formula, so none was compared.", "r²SCAN puts the magnetic metals Cr, Fe and Co too low in energy beside many of their compounds, so one that has been made can seem unstable, most of all where that element is among its competing phases. In our tests, the formation energies of CoSb, Co₂P, Zr₂Co, HfCo₂, FeGe, FeSi and Cr₃Si lay about 0.1 to 0.2 eV per atom above measured ones, but those of Pt's alloys with Cr or Fe (CrPt₃, FePt, FePt₃ and Fe₃Pt) lay about as far below.", "r²SCAN can give a metal moments that are too large, or that the real one lacks, and can choose the wrong order."], "caution": "Some of these results are doubtful; see the notes after them.", "structure": {"cell": {"a": 3.018, "b": 16.695, "c": 3.08}, "sites": [["Mo", "4i", 0, 0.1755, 0], ["Fe", "2a", 0, 0, 0], ["Fe", "4j", 0, 0.4204, 0.5], ["B", "4j", 0, 0.2801, 0.5]], "relaxed_in": "r²SCAN", "before_relaxation": {"source": "a calculated one from the Alexandria database", "space_group": "Cmmm", "cell": {"a": 3.024, "b": 16.533, "c": 3.097}, "sites": [["Mo", "4i", 0, 0.1745, 0], ["Fe", "2a", 0, 0, 0], ["Fe", "4j", 0, 0.4212, 0.5], ["B", "4j", 0, 0.2801, 0.5]]}}, "values": {"formation_energy_eV_per_atom": -0.265, "energy_above_hull_meV_per_atom": 58, "cohesive_energy_eV_per_atom": 5.64, "band_gap_eV": 0.0, "states_at_fermi_level_per_eV_per_atom": 0.43, "unenhanced_sommerfeld_coefficient_mJ_per_K2_per_mol_of_atoms": 1.02, "density_g_per_cm3": 8.15, "volume_Å3_per_atom": 11.09, "magnetic_order": "ferromagnetic", "kind_of_order_is_decided_in_this_method": false, "net_moment_μB_per_formula_unit": 7.99, "dimensions_of_bonding": 3, "is_polar": false, "nearest_neighbours_Å": {"B–B": 1.81, "Mo–B": 2.28, "Fe–B": 2.34, "Fe–Fe": 2.53}, "neighbours": {"Mo": "6 B (4 at 2.28 and 2 at 2.33 Å), 5 Fe (4 at 2.69 and 1 at 2.93 Å) and 6 Mo (2 at 2.91, 2 at 3.02 and 2 at 3.08 Å)", "Fe1": "8 Fe at 2.53 Å and 2 Mo at 2.93 Å", "Fe2": "1 B at 2.34 Å, 9 Fe (5 at 2.53 to 2.66 and 4 at 3.02 to 3.08 Å) and 4 Mo at 2.69 Å", "B": "2 B at 1.81 Å (113° apart), 6 Mo (4 at 2.28 and 2 at 2.33 Å) and 1 Fe at 2.34 Å"}, "lowest_mixture_of_other_formulas": [{"formula": "Mo2FeB2", "space_group": "P4/mbm", "share_of_atoms": 0.714, "formation_energy_eV_per_atom": -0.451, "structure_is_from": "the Materials Project"}, {"formula": "Fe", "share_of_atoms": 0.286}], "energy_above_that_mixture_meV_per_atom": 58}, "notes_on_the_results": {"notes": ["The magnetic order is undecided, since the lowest states are too close to rank with confidence."]}, "run_times": {"relaxation_and_ground_state": ["The learned potential PET-OMat, first guess at the structure, which DFT may not use (7 atoms): 7 s on 4 vCPUs (AMD EPYC).", "r²SCAN single point, 5 runs (7 atoms): from 7 s (120 k-points, spin-polarised) to 18 s (480 k-points, spin-polarised, light settings) on 4 vCPUs (AMD EPYC), summing to 62 s.", "r²SCAN single point, 13 runs (spin-polarised): from 7 s to 28 s (both of those: 14 atoms, 240 k-points, light settings) on 16 vCPUs (AMD EPYC), summing to 2.8 min.", "r²SCAN relaxation, 3 runs (spin-polarised): from 12 s (7 atoms, 560 k-points, 7 steps) to 17 s (14 atoms, 264 k-points, 6 steps) on 16 vCPUs (AMD EPYC), summing to 42 s.", "r²SCAN single point with band energies (7 atoms, 1,404 k-points, bands at 456 k-points, spin-polarised): 15 s on 16 vCPUs (AMD EPYC).", "Together these used 65 vCPU-minutes."]}}